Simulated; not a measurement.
{"formula": "La4Co3Cu", "space_group": "Pmm2", "property": "Bader charges", "method": {"name": "r²SCAN, with Bader's analysis of the density", "program": "our DFT code", "known_error": "In our tests on over 100 crystals, our DFT code's and VASP's mean charges of an element differed by 0.01 e in the median, and by about 0.3 e at most, in perchlorates, where our DFT code's match a calculation with all the electrons."}, "notes": ["Sites are numbered by element in the order of the structure's list, and are given only where an element's atoms differ by 0.05 e or more.", "A Bader charge is not an oxidation state: in a salt it's usually smaller, and in an alloy it also counts how the atoms share the space.", "Our own script averages the atoms' charges, and gives any maximum of the density on a bond between two like atoms of a non-metal or metalloid to those atoms.", "Electrons between the atoms, as in an electride, count as an atom's unless the density has a maximum there.", "The remaining notes are on the crystal's structure and ground state.", "r²SCAN puts the magnetic metals Cr, Fe and Co too low in energy beside many of their compounds, so one that has been made can seem unstable, most of all where that element is among its competing phases.", "r²SCAN can give a metal moments that are too large, or that the real one lacks, and can choose the wrong order."], "structure": {"cell": {"a": 4.655, "b": 4.65, "c": 8.479}, "sites": [["La", "1a", 0, 0, 0], ["La", "1b", 0, 0.5, 0.3245], ["La", "1c", 0.5, 0, 0.4751], ["La", "1d", 0.5, 0.5, 0.7994], ["Co", "1a", 0, 0, 0.6674], ["Co", "1b", 0, 0.5, 0.6397], ["Co", "1c", 0.5, 0, 0.1911], ["Cu", "1d", 0.5, 0.5, 0.131]], "relaxed_in": "r²SCAN", "starting_structure": "a calculated one from the Alexandria database"}, "values": {"mean_charges_e": {"La": 1.02, "Co": -1.03, "Cu": -0.98}, "charges_of_unlike_sites_e": {"La1": 1.06, "La2": 1.06, "La3": 0.88, "La4": 1.07, "Co1": -0.98, "Co2": -1.09, "Co3": -1.02}, "mean_basin_volumes_Å3": {"La": 25.0, "Co": 20.8, "Cu": 21.0}}, "ground_state": {"method": "r²SCAN", "program": "our DFT code", "energy_above_hull_meV_per_atom": 82, "magnetic_order": "antiferromagnetic"}, "run_times": {"this_property": ["Our DFT code, r²SCAN single point with Bader charges (16 atoms, 270 k-points, spin-polarised): 2.1 min on 16 vCPUs (AMD EPYC)."]}}